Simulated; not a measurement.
{"material": "Hf0.5Zr0.5O2 with Mg on 3.12% of the cation sites and compensating vacancies on 1.56% of the O sites, as a (111) film at -1% biaxial strain", "wanted": "its permittivity, stiffness and piezoelectric constants", "series": ["Hf0.5Zr0.5O2 with 1 X on cation sites and 1 anion vacancy, in a cell of 32 formula units, as a (111) film at -1% strain: the element X changes", "Hf0.5Zr0.5O2 with 1 Mg on cation sites and 1 anion vacancy, in a cell of 32 formula units, as a (111) film: the strain changes", "Fluorite oxides with 1 Mg on cation sites and 1 anion vacancy, in a cell of 32 formula units, as a (111) film at -1% strain: the host changes"], "method": "Plane-wave PAW DFT in our DFT code, at 0 K, in a neutral periodic cell of 32 formula units, Zr16Hf15MgO63, with a smooth cutoff centred at 570 eV (510 in HSE06). Structures were searched with the learned potential PET-MAD, and relaxed on the forces of r²SCAN+rVV10. The cations are in one fixed quasi-random arrangement. Vacancies and guest anions are on the lowest sites that a search of each stress-free phase found. The search for the tetragonal phase leans against forms in which Hf and Zr lose their eighth bond, so such a form can lie lower. The film is a bulk cell with no surfaces, whose plane is held at this strain from the same composition's stress-free polar phase (positive is tensile). It can stretch and shear out of that plane. The other phases are clamped to that plane, each in the lowest of the orientations that fit it best. One that wasn't found may last in an orientation that fits less well. Values in r²SCAN, PBEsol and LDA are each relaxed again in that functional, on its own lattice. Gaps are between the last filled and the first empty level on four k-points that include Γ, after a search for lower electronic states, and HSE06's are on the r²SCAN+rVV10 structures. Optical permittivities and Born charges are by perturbation theory, on k-points that our DFT code refines. The ions' harmonic response, the stiffness and the Berry phases are by finite differences on the k-point (¼, ¼, ¼).", "definitions": "Permittivities are relative and at fixed strain, stiffnesses are at fixed field, and piezoelectric constants are the proper ones. All are those of one domain, with no part from moving walls, hopping defects or a change of phase. Axes 1, 2 and 3 are x, y and z, which lie along or near each cell's a, b and c. In the polar phase a is the long axis, and c points along the polarisation as counted from the fluorite structure. The tetragonal phase has a cell like the fluorite's, and its fourfold axis is that of its largest shift, which is usually a. d33f is along the normal of the film, with the plane across it clamped. A mean is a third of the trace. Stiffnesses are the slopes of the stress in the strained state, and C13 is that of σ3. The effective polar frequency is that at which one vibration with all the Born charges' strength would give the ions' part of the permittivity. The shifts are means along axis 3, for a field or a strain along it, and linearity is tested only there. Coordinations are Hoppe's effective ones.", "known_errors": ["Mean errors of r²SCAN+rVV10 against measurements at room temperature, with marks that were set beforehand: monoclinic and polar fluorites' static permittivity, 17% on 4 values (mark 25%); bulk yttria-stabilised zirconia's static permittivity, 21% on 4 values (mark 20%) and 44% on 1 change with doping, which misses; doped tetragonal and cubic films' static permittivity, 41% on 6 values (mark 25%), which misses; yttria-stabilised zirconia's optical permittivity, 9% on 1 value (mark 10%).", "For HfO2 and its alloys alone, the sizes were off by these amounts: static permittivity −31 to +145% (8 values).", "For ZrO2 and its alloys alone, the sizes were off by these amounts: static permittivity −11 to +27% (6 values); optical permittivity +9% (1 value).", "Laboratories differ by up to about half on these permittivities. Stiffnesses, piezoelectric constants, strained films and uncompensated vacancies weren't checked against measurements.", "Against denser k-meshes, in one or two doped cells, the semilocal permittivities, stiffnesses and e33 moved by 0.2% at most, and the shears' e by under 2%, but the one k-point splits tetragonal HfO2's two equal principal values by up to 6%.", "In 16 polar cells VASP, along our DFT code's patterns of shifts, differed on average by 2.9% in the ions' part of ε33, 3.7% in e33 and 0.6% in C33.", "In 3 doped hafnias, the standard deviation between two or three quasi-random arrangements was 0 to 2% in the monoclinic phase's mean static permittivity, 1 to 5% in the polar one's, 18 to 39% in the tetragonal one's and 7 to 43% in e33.", "In 5 doped zirconias, the standard deviation between two or three quasi-random arrangements was 0 to 1% in the monoclinic phase's mean static permittivity, 1 to 10% in the polar one's, 2 to 7% in the tetragonal one's and 3 to 32% in e33."], "doubts": ["Some of these results are doubtful; see the notes after them."], "phases": {"polar orthorhombic (Pca2₁)": {"mean_static_permittivity": {"r²SCAN+rVV10": 22.3, "r²SCAN": 22.9, "PBEsol": 23.6, "LDA": 22.3}, "static_permittivity_normal_to_the_film": {"r²SCAN+rVV10": 23.2, "r²SCAN": 23.9, "PBEsol": 24.5, "LDA": 23.1}, "static_permittivity_11_22_33": {"r²SCAN+rVV10": [19.3, 23.5, 24.1], "r²SCAN": [19.8, 24.3, 24.7], "PBEsol": [20.5, 25.3, 24.9], "LDA": [19.4, 23.8, 23.7]}, "mean_optical_permittivity": {"r²SCAN+rVV10": 4.83, "r²SCAN": 4.81, "PBEsol": 5.25, "LDA": 5.25}, "e33_C_per_m2": {"r²SCAN+rVV10": -1.53, "r²SCAN": -1.36, "PBEsol": -1.45, "LDA": -1.68}, "e31_C_per_m2": {"r²SCAN+rVV10": -1.23, "r²SCAN": -1.47, "PBEsol": -1.18, "LDA": -0.9}, "e32_C_per_m2": {"r²SCAN+rVV10": -1.6, "r²SCAN": -1.58, "PBEsol": -1.52, "LDA": -1.5}, "e15_C_per_m2": {"r²SCAN+rVV10": -0.19, "r²SCAN": -0.24, "PBEsol": -0.19, "LDA": -0.13}, "e24_C_per_m2": {"r²SCAN+rVV10": 0.68, "r²SCAN": 0.68, "PBEsol": 0.72, "LDA": 0.75}, "d33f_pm_per_V": {"r²SCAN+rVV10": -2.47, "r²SCAN": -2.79, "PBEsol": -2.42, "LDA": -2.05}, "C11_C22_C33_GPa": {"r²SCAN+rVV10": [399, 399, 392], "r²SCAN": [379, 398, 396], "PBEsol": [383, 383, 377], "LDA": [415, 402, 389]}, "C23_C13_C12_GPa": {"r²SCAN+rVV10": [134, 125, 159], "r²SCAN": [133, 116, 148], "PBEsol": [131, 124, 155], "LDA": [140, 140, 174]}, "C44_C55_C66_GPa": {"r²SCAN+rVV10": [88, 90, 126], "r²SCAN": [86, 84, 122], "PBEsol": [82, 84, 119], "LDA": [86, 92, 128]}, "gap_eV": {"r²SCAN+rVV10": 4.11, "r²SCAN": 4.18, "PBEsol": 3.69, "LDA": 3.66, "HSE06": 5.27}, "lattice_constants_A": {"r²SCAN+rVV10": [5.219, 5.028, 5.056], "r²SCAN": [5.235, 5.04, 5.071], "PBEsol": [5.212, 5.024, 5.05], "LDA": [5.166, 4.987, 5.008]}, "what_explains_them_in_r²SCAN+rVV10": {"angles_deg": [89.2, 89.3, 89.2], "volume_per_cation_site_A3": 33.16, "density_g_per_cm3": 8.088, "by_element": {"Mg": {"coordination": 5.5, "bond_A": 2.094, "bader_charge_e": 1.77, "mean_born_charge_e": 2.25, "shift_against_O_pm_per_MV_per_cm": 1.11, "shift_against_O_pm_per_percent_of_strain": -1.96}, "Hf": {"coordination": 6.7, "bond_A": 2.122, "bader_charge_e": 2.73, "mean_born_charge_e": 5.21, "shift_against_O_pm_per_MV_per_cm": 0.76, "shift_against_O_pm_per_percent_of_strain": -1.07}, "Zr": {"coordination": 6.7, "bond_A": 2.137, "bader_charge_e": 2.69, "mean_born_charge_e": 5.3, "shift_against_O_pm_per_MV_per_cm": 0.82, "shift_against_O_pm_per_percent_of_strain": -1.12}, "O": {"coordination": 3.4, "bond_A": 2.128, "bader_charge_e": -1.36, "mean_born_charge_e": -2.62}}, "mean_stress_in_the_plane_GPa": -3.5, "anions'_mean_polar_shift_A": 0.279, "vacancies'_and_guest_anions'_sites": [{"what": "anion vacancy", "bonded_sites": ["Hf", "Mg", "Zr"], "nearest_dopant_A": 2.0}], "effective_polar_frequency_per_cm": 313, "ions'_part_of_the_permittivity_33": {"linear": 19.3, "between fields of ±1 MV/cm": 19.3}, "with_the_ions_clamped": {"e33_C_per_m2": 0.6, "C33_GPa": 443}, "ions'_part_of_e33_C_per_m2": {"linear": -2.14, "between strains of ±0.5%": -2.14}}}, "tetragonal (P4₂/nmc)": {"orientation": "It has its fourfold axis at about 55° to the film's normal.", "mean_static_permittivity": {"r²SCAN+rVV10": 35.5, "r²SCAN": 35.9, "PBEsol": 37.2, "LDA": 44.8}, "static_permittivity_normal_to_the_film": {"r²SCAN+rVV10": 37.6, "r²SCAN": 36.8, "PBEsol": 38.5, "LDA": 55.1}, "static_permittivity's_principal_values": {"r²SCAN+rVV10": [20.2, 40.3, 45.9], "r²SCAN": [20.2, 42.1, 45.4], "PBEsol": [21.8, 42.8, 46.9], "LDA": [22.2, 41.5, 70.7]}, "mean_optical_permittivity": {"r²SCAN+rVV10": 4.85, "r²SCAN": 4.83, "PBEsol": 5.28, "LDA": 5.29}, "gap_eV": {"r²SCAN+rVV10": 4.52, "r²SCAN": 4.53, "PBEsol": 4.02, "LDA": 4.07, "HSE06": 5.67}, "lattice_constants_A": {"r²SCAN+rVV10": [5.16, 5.076, 5.083], "r²SCAN": [5.18, 5.088, 5.095], "PBEsol": [5.149, 5.072, 5.079], "LDA": [5.099, 5.028, 5.034]}, "share_of_Hf_and_Zr_with_eight_bonds_of_those_that_vacancies_allow": {"r²SCAN+rVV10": 0.52, "r²SCAN": 0.52, "PBEsol": 0.52, "LDA": 0.7}, "what_explains_them_in_r²SCAN+rVV10": {"angles_deg": [88.3, 89.7, 89.4], "volume_per_cation_site_A3": 33.27, "density_g_per_cm3": 8.062, "by_element": {"Mg": {"coordination": 4.8, "bond_A": 2.06, "bader_charge_e": 1.77, "mean_born_charge_e": 2.27, "shift_against_O_pm_per_MV_per_cm": 2.4}, "Hf": {"coordination": 6.6, "bond_A": 2.128, "bader_charge_e": 2.73, "mean_born_charge_e": 5.23, "shift_against_O_pm_per_MV_per_cm": 1.71}, "Zr": {"coordination": 6.7, "bond_A": 2.15, "bader_charge_e": 2.7, "mean_born_charge_e": 5.36, "shift_against_O_pm_per_MV_per_cm": 1.64}, "O": {"coordination": 3.4, "bond_A": 2.138, "bader_charge_e": -1.36, "mean_born_charge_e": -2.64}}, "mean_stress_in_the_plane_GPa": -0.6, "anions'_mean_tetragonal_shift_along_a_b_c_A": [0.26, 0.02, 0.01], "vacancies'_and_guest_anions'_sites": [{"what": "anion vacancy", "bonded_sites": ["Hf", "Hf", "Mg", "Zr"], "nearest_dopant_A": 2.1}], "effective_polar_frequency_per_cm": 235, "ions'_part_of_the_permittivity_33": {"linear": 40.0, "between fields of ±1 MV/cm": 40.6}}}, "monoclinic (P2₁/c)": {"orientation": "It has its long axis (when stress-free) at about 55° to the film's normal, its twofold axis at about 55° to the film's normal and the normal within its acute angle.", "mean_static_permittivity": {"r²SCAN+rVV10": 23.6, "r²SCAN": 23.3, "PBEsol": 23.5, "LDA": 23.8}, "static_permittivity_normal_to_the_film": {"r²SCAN+rVV10": 21.5, "r²SCAN": 21.2, "PBEsol": 21.7, "LDA": 22.2}, "static_permittivity's_principal_values": {"r²SCAN+rVV10": [16.2, 22.1, 32.5], "r²SCAN": [16.2, 22.3, 31.5], "PBEsol": [16.9, 22.5, 31.0], "LDA": [17.0, 21.9, 32.4]}, "mean_optical_permittivity": {"r²SCAN+rVV10": 4.66, "r²SCAN": 4.63, "PBEsol": 5.05, "LDA": 5.08}, "gap_eV": {"r²SCAN+rVV10": 4.35, "r²SCAN": 4.41, "PBEsol": 3.94, "LDA": 3.91, "HSE06": 5.5}, "lattice_constants_A": {"r²SCAN+rVV10": [5.055, 5.163, 5.359], "r²SCAN": [5.069, 5.178, 5.383], "PBEsol": [5.053, 5.161, 5.359], "LDA": [5.01, 5.117, 5.295]}, "what_explains_them_in_r²SCAN+rVV10": {"angles_deg": [84.5, 87.8, 89.6], "volume_per_cation_site_A3": 34.78, "density_g_per_cm3": 7.712, "by_element": {"Mg": {"coordination": 5.4, "bond_A": 2.101, "bader_charge_e": 1.77, "mean_born_charge_e": 2.27, "shift_against_O_pm_per_MV_per_cm": 0.73}, "Hf": {"coordination": 6.3, "bond_A": 2.113, "bader_charge_e": 2.73, "mean_born_charge_e": 5.19, "shift_against_O_pm_per_MV_per_cm": 0.48}, "Zr": {"coordination": 6.3, "bond_A": 2.126, "bader_charge_e": 2.69, "mean_born_charge_e": 5.27, "shift_against_O_pm_per_MV_per_cm": 0.51}, "O": {"coordination": 3.2, "bond_A": 2.123, "bader_charge_e": -1.36, "mean_born_charge_e": -2.61}}, "mean_stress_in_the_plane_GPa": 0.6, "vacancies'_and_guest_anions'_sites": [{"what": "anion vacancy", "bonded_sites": ["Hf", "Mg", "Zr"], "nearest_dopant_A": 2.1}], "effective_polar_frequency_per_cm": 294, "ions'_part_of_the_permittivity_33": {"linear": 12.3, "between fields of ±1 MV/cm": 12.3}}}}, "changes": {"from": "Hf0.5Zr0.5O2 with Mg on 3.12% of the cation sites and compensating vacancies on 1.56% of the O sites, as a (111) film at 0% biaxial strain", "the polar phase's static permittivity normal to the film": {"r²SCAN+rVV10": 0.0, "r²SCAN": 0.0, "PBEsol": 0.0, "LDA": -0.1, "methods_agree_on_the_sign": "too close to tell"}, "the polar phase's e33, in C/m²": {"r²SCAN+rVV10": -0.17, "r²SCAN": -0.13, "PBEsol": -0.16, "LDA": -0.22, "methods_agree_on_the_sign": "yes"}, "the polar phase's d33 with its plane clamped, in pm/V": {"r²SCAN+rVV10": -0.65, "r²SCAN": -0.61, "PBEsol": -0.67, "LDA": -0.74, "methods_agree_on_the_sign": "yes"}, "the tetragonal phase's static permittivity normal to the film, with its fourfold axis at about 55° to the film's normal": {"r²SCAN+rVV10": -23.7, "r²SCAN": -40.4, "PBEsol": -25.9, "LDA": 10.2, "methods_agree_on_the_sign": "no"}, "the monoclinic phase's static permittivity normal to the film, with its long axis (when stress-free) at about 55° to the film's normal, its twofold axis at about 55° to the film's normal and the normal within its acute angle": {"r²SCAN+rVV10": -1.1, "r²SCAN": -0.8, "PBEsol": -0.6, "LDA": -0.8, "methods_agree_on_the_sign": "yes", "note": "In at least one method the other case's monoclinic cell is far from its pure phase."}}, "r²SCAN+rVV10_structure_of_the_polar_phase": {"cell_A": [[10.437, 0.081, 0.064], [0.06, 10.056, 0.064], [0.06, 0.081, 10.112]], "fractional_positions": {"Mg": "0.9704 0.9698 0.9850", "Hf": "0.9834 0.9917 0.5025; 0.0151 0.7616 0.2504; 0.9831 0.4956 0.5032; 0.0147 0.2554 0.7493; 0.7334 0.7606 0.4998; 0.7322 0.2584 0.5006; 0.5165 0.7591 0.7501; 0.5161 0.7610 0.2522; 0.4896 0.4956 0.9977; 0.4843 0.4934 0.4981; 0.5188 0.2593 0.7493; 0.2618 0.9881 0.2514; 0.2300 0.7625 0.0024; 0.2327 0.7603 0.5006; 0.2520 0.2641 0.9885", "Zr": "0.0144 0.7597 0.7531; 0.9871 0.4882 0.9992; 0.0114 0.2647 0.2675; 0.7673 0.9905 0.7499; 0.7716 0.9902 0.2452; 0.7345 0.7586 0.0021; 0.7657 0.4896 0.7517; 0.7650 0.4933 0.2489; 0.7386 0.2527 0.0022; 0.4825 0.9908 0.0009; 0.4834 0.9910 0.5009; 0.5172 0.2578 0.2511; 0.2605 0.9879 0.7551; 0.2649 0.4956 0.7463; 0.2656 0.4938 0.2452; 0.2363 0.2589 0.4996", "O": "0.8633 0.8487 0.8711; 0.8820 0.8527 0.6220; 0.8691 0.8564 0.3758; 0.8770 0.8420 0.1262; 0.9358 0.5842 0.8178; 0.8159 0.5904 0.5693; 0.9339 0.5896 0.3197; 0.8152 0.5824 0.0640; 0.8711 0.3497 0.8762; 0.8821 0.3536 0.6250; 0.8663 0.3578 0.3797; 0.8892 0.3513 0.1279; 0.9329 0.0862 0.8066; 0.8139 0.0879 0.5643; 0.9369 0.0892 0.3208; 0.8363 0.0924 0.0717; 0.6138 0.8940 0.8751; 0.6319 0.8932 0.6249; 0.6172 0.8943 0.3746; 0.6309 0.8962 0.1254; 0.6821 0.6587 0.8191; 0.5652 0.6607 0.5672; 0.6840 0.6618 0.3196; 0.5652 0.6602 0.0731; 0.6187 0.3932 0.8742; 0.6327 0.3946 0.6241; 0.6166 0.3947 0.3748; 0.6369 0.3925 0.1238; 0.6820 0.1590 0.8208; 0.5651 0.1601 0.5699; 0.6866 0.1613 0.3187; 0.5678 0.1565 0.0703; 0.3667 0.8539 0.8768; 0.3805 0.8532 0.6264; 0.3673 0.8539 0.3761; 0.3807 0.8543 0.1262; 0.4351 0.5902 0.8166; 0.3167 0.5900 0.5658; 0.4334 0.5889 0.3155; 0.3153 0.5864 0.0637; 0.3739 0.3594 0.8695; 0.3849 0.3547 0.6217; 0.3663 0.3570 0.3711; 0.3899 0.3563 0.1188; 0.4272 0.0953 0.8239; 0.3143 0.0894 0.5730; 0.4311 0.0887 0.3186; 0.3041 0.0906 0.0715; 0.1158 0.8902 0.8774; 0.1311 0.8953 0.6258; 0.1167 0.8947 0.3775; 0.1311 0.8941 0.1287; 0.1839 0.6601 0.8225; 0.0681 0.6596 0.5704; 0.1857 0.6618 0.3202; 0.0703 0.6503 0.0772; 0.1222 0.3929 0.8741; 0.1329 0.3936 0.6242; 0.1163 0.3999 0.3750; 0.1343 0.3611 0.1217; 0.1771 0.1571 0.8322; 0.0650 0.1619 0.5666; 0.1809 0.1595 0.3176"}}, "notes_on_the_results": {"doubts": ["In every method the tetragonal cell has distorted with the cell's own period, and only 52 to 70% of the Hf and Zr that could have eight bonds keep them. That can halve its permittivity.", "In every method the monoclinic cell lies 32 to 40% of the way from the pure phase to the tetragonal phase, so its permittivity can be far from an undistorted one's."]}, "run_times": ["one phase's search with PET-MAD, and its r²SCAN+rVV10 relaxations in our DFT code, 6 runs (95 atoms): 523 to 2,620 s each on 4 vCPUs (AMD EPYC).", "one phase's r²SCAN+rVV10 relaxations in our DFT code as a clamped film, with starts and steps from PET-MAD, 3 runs (95 atoms): 161 to 262 s each on 8 vCPUs (AMD EPYC).", "r²SCAN+rVV10 relaxations and responses to fields and strains, for 3 phases, in our DFT code (95 atoms): 9,932 s on 16 vCPUs (Intel Xeon).", "the phases relaxed again in r²SCAN, in our DFT code, with steps from PET-MAD (95 atoms): 176 s on 8 vCPUs (AMD EPYC).", "r²SCAN relaxations and responses to fields and strains, for 3 phases, in our DFT code (95 atoms): 2,473 s on 16 vCPUs (Intel Xeon).", "the phases relaxed again in PBEsol, in our DFT code, with steps from PET-MAD (95 atoms): 248 s on 8 vCPUs (Intel Xeon).", "PBEsol relaxations and responses to fields and strains, for 3 phases, in our DFT code (95 atoms): 1,644 s on 16 vCPUs (AMD EPYC).", "the phases relaxed again in LDA, in our DFT code, with steps from PET-MAD (95 atoms): 250 s on 8 vCPUs (AMD EPYC).", "LDA relaxations and responses to fields and strains, for 3 phases, in our DFT code (95 atoms): 1,842 s on 16 vCPUs (Intel Xeon 6975P-C).", "HSE06 single points in our DFT code, with a search for lower electronic states (95 atoms): 2,705 s on 16 vCPUs (Intel Xeon)."]}